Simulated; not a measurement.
{"formula": "Zr3Ti13", "space_group": "Amm2", "property": "Bader charges", "method": {"name": "r²SCAN, with Bader's analysis of the density", "program": "our DFT code", "known_error": "In our tests on over 100 crystals, our DFT code's and VASP's mean charges of an element differed by 0.01 e in the median, and by about 0.3 e at most, in perchlorates, where our DFT code's match a calculation with all the electrons."}, "notes": ["Sites are numbered by element in the order of the structure's list, and are given only where an element's atoms differ by 0.05 e or more.", "A Bader charge is not an oxidation state: in a salt it's usually smaller, and in an alloy it also counts how the atoms share the space.", "Our own script averages the atoms' charges, and gives any maximum of the density on a bond between two like atoms of a non-metal or metalloid to those atoms.", "Electrons between the atoms, as in an electride, count as an atom's unless the density has a maximum there."], "values": {"mean_charges_e": {"Zr": -0.23, "Ti": 0.05}, "charges_of_unlike_sites_e": {"Zr1": -0.31, "Zr2": -0.19, "Ti1": 0.16, "Ti2": -0.07, "Ti3": 0.13, "Ti4": -0.02, "Ti5": -0.15, "Ti6": 0.12, "Ti7": 0.14}, "mean_basin_volumes_Å3": {"Zr": 22.5, "Ti": 17.5}}, "structure": {"cell": {"a": 6.003, "b": 9.493, "c": 10.371}, "sites": [["Zr", "2a", 0, 0, 0], ["Zr", "4c", 0.2545, 0, 0.2614], ["Ti", "2a", 0, 0, 0.51], ["Ti", "2b", 0.5, 0, 0.0016], ["Ti", "2b", 0.5, 0, 0.5096], ["Ti", "4c", 0.2511, 0, 0.7488], ["Ti", "4d", 0, 0.2449, 0.8346], ["Ti", "4e", 0.5, 0.2398, 0.8419], ["Ti", "8f", 0.2554, 0.2445, 0.5866]], "relaxed_in": "r²SCAN", "starting_structure": "a calculated one from the Alexandria database"}, "ground_state": {"method": "r²SCAN", "program": "our DFT code", "energy_above_hull_meV_per_atom": 56, "magnetic_order": "none"}, "run_times": {"this_property": ["Our DFT code, r²SCAN single point with Bader charges (16 atoms, 288 k-points): 61 s on 16 vCPUs (AMD EPYC)."]}}